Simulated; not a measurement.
{"formula": "LaCu2In2", "space_group": "C2/m", "property": "electric field gradients and quadrupole couplings", "method": {"name": "r²SCAN", "program": "dft", "known_error": "In our tests on 74 crystals, 83 quadrupole couplings of various elements lay typically 10% from the measured ones, and within 25% four times in five, though small ones can be far off."}, "notes": ["The gradients are for atoms at rest. Vzz is the tensor's principal value of largest size. A coupling is the size of eQVzz/h, for the isotope's tabulated quadrupole moment Q (Stone, IAEA, INDC(NDS)-0833, 2021).", "Spin–orbit coupling is left out, which can move the gradients at and beside In. In our tests it moved some heavy elements' by next to nothing, and Bi's in Bi₂Se₃ by over half."], "caution": "Some of these results are doubtful; see the notes after them.", "values": {"sites": {"La": {"Vzz_1e21_V_per_m2": 9.92, "asymmetry": 0.22, "isotope": "139La", "quadrupole_coupling_size_MHz": 49.4, "highest_NQR_line_MHz": 10.5}, "Cu": {"Vzz_1e21_V_per_m2": 4.16, "asymmetry": 0.25, "Vzz_axis": "at 83° to its shortest bond (to Cu)", "isotope": "63Cu", "quadrupole_coupling_size_MHz": 22.1, "highest_NQR_line_MHz": 11.2}, "In": {"Vzz_1e21_V_per_m2": -14.6, "asymmetry": 0.39, "isotope": "115In", "quadrupole_coupling_size_MHz": 273, "highest_NQR_line_MHz": 45.0}}}, "structure": {"cell": {"a": 10.572, "b": 4.297, "c": 4.971, "beta": 106.6}, "sites": [["La", "2a", 0, 0, 0], ["Cu", "4i", 0.2661, 0, 0.8736], ["In", "4i", 0.3519, 0, 0.4285]], "relaxed_in": "r²SCAN", "starting_structure": "a calculated one from the Alexandria database"}, "ground_state": {"method": "r²SCAN", "program": "dft", "energy_above_hull_meV_per_atom": 25, "magnetic_order": "none"}, "notes_on_the_results": {"notes": ["By Löwdin's projections, Cu's d orbitals hold 9.73 electrons, and dxy + dx²−y² − (dxz + dyz)/2 − dz² is 0.00, with z along the axis of Vzz. These counts move charge from anions to cations, so they compare only between sites with like neighbours, and to about 0.03 electron. A positive imbalance makes Vzz more positive, but uneven p orbitals, which aren't counted, often outweigh it.", "At La and In, a coarser mesh of k-points may change the gradient by up to a quarter, or by 0.04 × 10²¹ V/m² where it is small."]}, "run_times": {"this_property": ["r²SCAN single point with electric field gradients, 2 runs (5 atoms): 15 s (1,755 k-points) and 31 s (3,840 k-points) on 16 vCPUs (AMD EPYC).", "r²SCAN single point (5 atoms, 864 k-points): 35 s on 4 vCPUs (AMD EPYC).", "Together these used 15 vCPU-minutes."]}}